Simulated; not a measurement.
{"formula": "CaGa4O7", "space_group": "C2/c", "property": "surface energy and band edges", "of": {"face": "(1 0 0)", "termination": "O, with Ga at 0.42 Å beneath it as cut"}, "method": {"name": "r²SCAN on a slab, with HSE06 for the band edges that are marked so", "program": "dft", "known_error": "In our tests on ten faces, ionisation energies were on average 0.4 eV off in HSE06 and 0.8 in r²SCAN, and up to 1.1 and 1.7 too low (MgO), and seven faces' affinities 0.3 and 0.4 eV off on average, and up to 0.9 and 1.2; the surface energy is untested."}, "notes": ["The band edges are the crystal's own, and leave out the face's states in the gap.", "The cut breaks 7.8 Ga–O (1.88 Å) bonds per nm², for the two new faces together.", "The slab is bare and stoichiometric. A learned potential (PET-OMat) chose its cut and starting positions, from which r²SCAN relaxed it, with its middle held. A reconstruction may have been missed.", "The remaining notes are on the crystal's structure and ground state.", "The gap in r²SCAN is typically 20 to 30% too narrow, by our tests."], "caution": "Some of these results are doubtful; see the notes after them.", "values": {"surface_energy_J_per_m2": 1.3, "ionisation_energy_eV": 7.26, "electron_affinity_eV": 3.94, "ionisation_energy_hse06_eV": 8.04, "electron_affinity_hse06_eV": 3.57, "gap_at_face_eV": 2.45, "filled_surface_states_above_valence_top_eV": 0.54, "empty_surface_states_below_conduction_bottom_eV": 0.34, "tensile_surface_stress_averaged_over_directions_N_per_m": -0.1, "outer_atoms_move_out_from_slab_middle_A": {"O": -0.09}}, "structure": {"cell": {"a": 13.113, "b": 9.119, "c": 5.617, "beta": 104.78}, "sites": [["Ca", "4e", 0, 0.2066, 0.25], ["Ga", "8f", 0.121, 0.4365, 0.7447], ["Ga", "8f", 0.16, 0.0852, 0.8134], ["O", "4e", 0, 0.464, 0.25], ["O", "8f", 0.1136, 0.25, 0.6355], ["O", "8f", 0.1141, 0.0659, 0.0935], ["O", "8f", 0.1929, 0.4384, 0.0801]], "relaxed_in": "r²SCAN", "starting_structure": "a measured one from the Crystallography Open Database", "slab": {"atoms": 72, "thickness_A": 19.0, "surface_cell": {"a": 5.62, "b": 9.12, "gamma": 90.0}}}, "ground_state": {"method": "r²SCAN", "program": "dft", "energy_above_hull_meV_per_atom": 0, "magnetic_order": "none"}, "notes_on_the_results": {"notes": ["The surface stress isn't converged with thickness: a thinner slab gives -0.6 N/m.", "Another cut of this face gives 1.13 J/m²."]}, "run_times": {"this_property": ["The learned potential PET-OMat, first guess at the structure, which DFT may not use (24 atoms): 12 s on 4 vCPUs (Intel Xeon).", "The learned potential PET-OMat, screening and relaxations of candidate slabs, 3 runs (at most 128 atoms): from 90 s (1 face) to 8.4 min (15 faces) on 16 vCPUs, summing to 12 min.", "r²SCAN relaxation in a fixed cell, 9 runs (cell with vacuum): from 25 s (48 atoms, 6 k-points, 5 steps) to 70 s (120 atoms, 6 k-points, 7 steps) on 16 vCPUs, summing to 6.9 min.", "r²SCAN relaxation in a fixed cell (48 atoms, 6 k-points, cell with vacuum, 5 steps): 42 s on 4 vCPUs (Intel Xeon 6975P-C).", "r²SCAN single point (72 atoms, 6 k-points, cell with vacuum): 3 s on one H100 GPU.", "r²SCAN single point, 6 runs: from 10 s (24 atoms, 36 k-points) to 46 s (72 atoms, 6 k-points, cell with vacuum) on 4 vCPUs, summing to 2.6 min.", "r²SCAN single point, 11 runs (cell with vacuum): from 10 s (48 atoms, 6 k-points) to 48 s (120 atoms, 6 k-points) on 16 vCPUs (AMD EPYC), summing to 4.4 min.", "r²SCAN single point with band energies, 5 runs (cell with vacuum): from 53 s (72 atoms, 12 k-points, bands at 18 k-points) to 1.9 min (120 atoms, 6 k-points, bands at 17 k-points) on 16 vCPUs (AMD EPYC), summing to 6.4 min.", "r²SCAN single point with band energies, 2 runs (24 atoms, bands at 1 k-point): 11 s (24 k-points) and 11 s (36 k-points) on 4 vCPUs (AMD EPYC).", "HSE06 single point with band energies (24 atoms, 24 k-points, bands at 1 k-point): 26 s on 16 vCPUs (AMD EPYC 9R45).", "HSE06 single point, 2 runs (72 atoms, 4 k-points, cell with vacuum): 23 to 27 min each on 32 vCPUs (AMD EPYC).", "HSE06 single point, 3 runs (48 atoms, 6 k-points, cell with vacuum): 11 to 19 min each on 16 vCPUs (AMD EPYC), summing to 43 min.", "Together these used 46 vCPU-hours and 3 s of an H100.", "These runs were for 5 cuts of its faces together."]}}